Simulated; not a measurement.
{"formula": "Tb3WO6(BO3)", "space_group": "P6_3", "property": "elastic stiffness", "method": {"name": "r²SCAN, from the stresses under strains of about 1% with the atoms relaxed, at 0 K", "program": "our DFT code", "known_error": "In our tests of r²SCAN on semiconductors and insulators without moments, the bulk modulus was typically 6% from the measured one (167 crystals), and the shear modulus 4%, mostly too high (57)."}, "notes": ["The constants are the independent ones, in Voigt's notation, with x along a and y in the plane of a and b.", "The first three moduli are a polycrystal's, as Hill's means of Reuss's and Voigt's bounds, and they give the sound speeds and the Debye temperature. The hydrostatic bulk modulus is a single crystal's, in the limit of zero pressure. The minimum conductivity is Cahill's estimate of what vibrations alone would carry in the same solid fully disordered, at high temperature, and isn't the crystal's.", "An elastically stable crystal can still have unstable vibrations.", "With 4f held in the core, any softening from those electrons' order or their response to a strain is left out. In our tests on 19 such crystals of trivalent lanthanides, eight of them elements, the bulk modulus was typically 4% from the measured one.", "The values leave out spin–orbit coupling.", "The remaining notes are on the crystal's structure and ground state.", "Tb is calculated as trivalent, with its 4f electrons held in the core, so their moment and levels are left out. Its PAW file is pslibrary's, regenerated with an added f projector that was set by agreement with VASP.", "Tb's filled 4f level can really lie above the anions' bands, and narrow the gap greatly.", "The gap in r²SCAN is usually too narrow, unless a real 4f level lies inside it.", "The ground state's values with spin–orbit coupling are our DFT code's without it, plus the changes that VASP finds in r²SCAN, since our DFT code can't add it with our PAW files that hold 4f electrons in the core."], "structure": {"cell": {"a": 8.478, "c": 5.363}, "sites": [["Tb", "6c", 0.0833, 0.358, 0], ["W", "2b", "1/3", "2/3", 0.458], ["B", "2a", 0, 0, 0.3368], ["O", "6c", 0.0523, 0.181, 0.3462], ["O", "6c", 0.1337, 0.619, 0.2245], ["O", "6c", 0.1977, 0.7315, 0.6653]], "relaxed_in": "r²SCAN", "starting_structure": "a calculated one from the Materials Project"}, "values": {"bulk_modulus_GPa": 141, "shear_modulus_GPa": 67.3, "young_modulus_GPa": 174, "poisson_ratio": 0.29, "elastically_stable": true, "elastic_constants_GPa": {"C11": 234, "C12": 95.1, "C13": 89.6, "C33": 249, "C44": 60.3}, "density_g_per_cm3": 8.11, "hydrostatic_bulk_modulus_GPa": 141, "bulk_modulus_bounds_GPa": [141, 141], "shear_modulus_bounds_GPa": [67.0, 67.6], "universal_anisotropy_index": 0.05, "bulk_over_shear_modulus": 2.09, "young_moduli_along_x_y_z_GPa": [182, 182, 201], "linear_compressibilities_along_x_y_z_per_TPa": [2.42, 2.42, 2.27], "longitudinal_sound_speed_km_per_s": 5.33, "transverse_sound_speed_km_per_s": 2.88, "mean_sound_speed_km_per_s": 3.21, "debye_temperature_K": 419, "minimum_lattice_thermal_conductivity_W_per_m_K": 1.2}, "ground_state": {"method": "r²SCAN", "program": "our DFT code", "energy_above_hull_meV_per_atom": 3, "magnetic_order_without_4f_moments": "none"}, "run_times": {"this_property": ["Our DFT code, r²SCAN relaxation in a fixed cell for the elastic constants, 5 runs (28 atoms, 96 k-points): from 25 s (3 steps) to 90 s (6 steps) on 16 vCPUs (AMD EPYC), summing to 4.4 min."]}}